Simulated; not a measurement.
{"material": "amorphous SiO₂/largely crystalline HfO₂ with an oxide layer of W, at 10.9×10¹⁴ cations/cm²", "family": "thinner and thicker dipole layers between amorphous silica and largely crystalline hafnia", "design": {"dopant": "W", "codopant": null, "share": 50, "cations": 12}, "added_cations_1e14_per_cm2": {"W": 10.88}, "method": "Learned potentials made this structure. NEP89 quenched the two films, and PET-MAD relaxed them, and then, with every mass set to 25 u, melted the middle of the stack at 5000 K, held it at 3200 K for 4.5 ps, cooled it to 1400 K in 9 ps and then to 100 K, and relaxed it. r²SCAN at 500 eV (PAW, Γ point, dipole correction) then relaxed it for up to 12 steps, towards 0.12 eV/Å. Atoms tagged 0 stayed where the potentials put them, and those tagged 2 moved as one body. The undoped stacks' and crystalline oxides' values were calculated beforehand in the DFT code, with the same PAW files. A threshold shift is the vacuum step of a blank, which is the same stack with a layer of HfO₂, less this stack's. Each film's order is measured by the strongest Bragg peak of its outermost 12 cations, which is 1 in a perfect crystal. With only that many atoms, even a glass has a sizeable peak by chance. They are mostly atoms that are held during the melt, so either film can be less ordered nearer the layer. A cell counts only if a chain of bonds to oxygen joins the silica to the hafnia. By our own rule, a bond is within 1.25 times the sum of two covalent radii, or 3.1 Å for Ag, Cd, Hg, Tl, Pb, Bi and Po. This test wasn't applied to the blank's cells, or to those of the check against measurements. The blank's layer has as many cations as this one. What HSE06 adds to the blank is taken from a blank with eight.", "check_against_measurements": "At this dose the method failed its check. With La, Al and Y, mean shifts from the blank were 0.37 V off, where predicting no shift gives 0.29, though the three came out in the measured order. From the stack with no layer, which wasn't the check's zero, they were 0.20 V off. The measured values were interpolated or scaled from other doses, and the other elements and quantities are unchecked at this one. No measured shift was compared for W.", "limits": "There is no silicon channel, gate metal or fixed charge, and the layer was put at the interface by hand. The potentials have no explicit long-range electrostatics. PET-MAD's energies favour large dipoles more than r²SCAN's do, so it probably exaggerates differences between layers. The slab's free faces can set its gap. The melt's height is fixed by an assumed volume for each oxide, which the added thickness mostly repeats.", "zero_of_the_shifts": "The blank only adds HfO₂ to HfO₂, which should shift nothing, yet its vacuum step lies 0.41 ± 0.05 V from that of the stack with no layer, for an unknown cause. So the zero of these shifts is unsure by about that much, and those from the blank were mostly more negative than the measured ones. This layer's mean shift is negative from the blank and positive from the stack with no layer, so the calculation doesn't show which way it moves a threshold.", "threshold_shift_of_all_cells_V": {"mean": -0.392, "standard_error": 0.086, "cells": 108, "mean_from_the_stack_with_no_layer": 0.01}, "left_out_of_the_mean_because": "the gap was under 0.2 eV", "r2SCAN": {"vacuum_step_hafnia_less_silica_eV": -0.353, "slab_gap_eV": 0.093, "highest_filled_state_shares": {"O": 0.35, "Si": 0.0, "Hf": 0.05, "W": 0.59}, "lowest_empty_state_shares": {"O": 0.36, "Si": 0.0, "Hf": 0.06, "W": 0.59}, "threshold_shift_V": -0.677, "largest_force_left_eV_per_angstrom": 0.277, "dopants": {"W": {"effective_coordination_number": 4.66, "oxygen_bond_angstrom": 1.851, "share_of_its_oxygens_on_Si": 0.11, "share_of_its_oxygens_on_Hf": 0.58}}, "strongest_Bragg_peak_of_the_outermost": {"Hf": 1.0, "Si": 0.47}, "fewest_bonds_to_cut_to_part_the_films": 5, "Si_O_Si_bridges": 44, "oxygens_on_one_Si": 8, "O_O_bonds": 1}, "structure_from_the_learned_potentials": {"cell_angstrom": [10.5, 10.5, 33.0], "elements": "O Si O Si O O Si Si O Si O Si O O O O Si O O O O Si Si O O O Si O O O O O Si O O O O Si O O O O Si O O Si Si Si O O O Si O O Si O O O O O O Si Si O O O O O Si Si Si Si O Hf O O Hf O O O Hf Hf O O O Hf O Hf O Hf O O Hf O O O O Hf O O O O O Hf Hf O O Hf Hf O O Hf Hf O Hf O O Hf O O O O O O O O Hf O Hf O Hf O O O O O O Hf O O O Hf Hf Hf W O W O O O O W O O O O O O O O O O W O O O O W O O O O O O O O W W O W O O W W W O O O O W O O", "tags": "001110000111110001010111100110010101011101101011111100110110000000000011112222222112121111212222121111112121222222222121111222211122121211112111111111111111111111111111111111111111111111111111", "positions_angstrom": [[10.264, 2.8, 5.468], [2.263, 7.018, 7.012], [1.21, 3.259, 10.856], [6.701, 0.152, 12.261], [4.72, 7.562, 13.675], [3.798, 2.827, 8.257], [10.419, 5.594, 7.508], [8.931, 3.667, 5.977], [3.517, 6.931, 6.009], [4.74, 6.585, 12.347], [5.121, 1.296, 10.099], [3.896, 2.289, 9.776], [7.806, 4.152, 11.619], [4.024, 9.234, 9.84], [2.628, 7.058, 8.593], [5.298, 7.05, 7.833], [6.586, 6.3, 8.425], [7.54, 9.845, 13.373], [7.691, 7.498, 8.49], [8.67, 6.481, 10.676], [1.378, 5.684, 6.829], [8.831, 9.952, 14.343], [0.098, 1.49, 13.432], [9.023, 2.508, 9.939], [0.311, 0.467, 10.716], [4.754, 1.205, 6.316], [3.985, 2.627, 6.653], [6.356, 9.734, 10.968], [7.504, 4.185, 16.376], [5.816, 10.239, 8.286], [1.142, 0.468, 6.098], [2.203, 5.611, 15.98], [9.658, 3.0, 8.538], [1.553, 1.422, 12.704], [2.437, 2.69, 6.104], [3.989, 3.512, 10.842], [10.167, 6.987, 8.284], [7.351, 5.619, 11.122], [1.647, 4.03, 12.038], [0.196, 2.023, 14.941], [7.506, 3.908, 5.19], [1.645, 8.515, 10.576], [5.306, 10.202, 9.808], [3.308, 9.922, 7.408], [9.638, 2.467, 12.56], [5.055, 7.336, 6.246], [0.529, 9.542, 9.959], [9.046, 7.436, 9.388], [6.374, 5.564, 9.833], [7.37, 1.538, 11.803], [9.566, 8.844, 9.973], [3.297, 3.934, 12.236], [1.452, 8.335, 6.504], [1.031, 9.946, 8.505], [3.051, 7.938, 9.953], [2.662, 1.306, 10.159], [5.306, 8.948, 6.022], [3.887, 7.058, 11.054], [6.344, 6.314, 12.2], [5.923, 6.235, 5.38], [10.247, 4.506, 8.69], [1.723, 9.815, 7.083], [6.281, 4.722, 5.952], [6.855, 5.044, 7.441], [4.933, 3.802, 6.024], [8.547, 2.899, 7.359], [9.44, 5.187, 6.286], [0.447, 2.175, 7.953], [0.943, 2.064, 6.383], [4.836, 10.209, 6.981], [1.402, 1.598, 11.095], [8.47, 2.68, 11.459], [4.096, 1.064, 15.82], [4.198, 1.439, 18.053], [0.533, 6.316, 27.746], [0.528, 8.758, 27.808], [9.282, 2.37, 27.385], [2.279, 6.366, 25.788], [4.028, 6.315, 27.745], [2.28, 1.118, 25.804], [2.279, 7.612, 27.377], [5.689, 1.486, 23.749], [9.102, 5.1, 22.293], [9.279, 9.09, 25.994], [5.916, 2.514, 17.897], [5.782, 2.37, 27.385], [4.07, 10.427, 24.106], [0.497, 3.887, 22.498], [9.027, 4.332, 18.795], [4.193, 9.254, 22.25], [5.776, 6.37, 25.787], [6.015, 7.633, 18.966], [0.532, 4.953, 26.269], [2.28, 3.836, 25.988], [7.53, 8.758, 27.81], [0.53, 3.515, 27.804], [0.42, 2.313, 19.644], [9.28, 7.614, 27.378], [7.916, 9.204, 18.079], [5.974, 0.025, 22.41], [7.615, 10.401, 24.177], [3.885, 4.704, 20.486], [9.156, 10.394, 22.305], [9.239, 6.548, 23.704], [4.03, 10.205, 26.286], [1.471, 7.387, 21.84], [9.282, 6.366, 25.791], [5.37, 6.064, 20.138], [7.531, 10.206, 26.288], [5.781, 3.841, 25.99], [7.531, 1.073, 27.762], [2.28, 2.368, 27.386], [0.53, 10.205, 26.286], [9.284, 3.836, 25.986], [7.533, 4.952, 26.267], [0.533, 1.071, 27.762], [4.028, 8.756, 27.806], [3.854, 3.032, 21.498], [4.031, 1.07, 27.761], [1.784, 4.957, 18.519], [0.604, 7.688, 24.007], [2.308, 5.199, 22.415], [9.344, 2.719, 22.157], [5.781, 9.094, 25.998], [7.534, 3.515, 27.8], [5.78, 1.122, 25.804], [5.779, 7.612, 27.377], [9.115, 8.011, 22.222], [9.338, 1.359, 23.718], [4.046, 5.512, 24.145], [4.03, 4.952, 26.269], [2.279, 9.091, 25.995], [7.456, 5.218, 24.142], [9.281, 1.117, 25.805], [0.508, 5.222, 24.112], [7.528, 6.318, 27.74], [0.491, 10.389, 24.07], [2.217, 1.19, 23.644], [7.568, 2.478, 23.74], [5.937, 8.097, 22.482], [4.029, 3.513, 27.802], [2.349, 6.187, 20.334], [0.446, 9.154, 22.36], [5.846, 6.391, 23.679], [7.305, 3.661, 17.974], [4.055, 1.872, 19.962], [5.143, 7.409, 15.5], [6.765, 7.98, 15.939], [3.396, 7.87, 23.62], [3.47, 3.288, 17.25], [6.398, 5.015, 18.775], [4.744, 1.698, 14.302], [4.048, 8.434, 16.289], [2.632, 10.426, 18.366], [8.513, 2.029, 17.748], [0.305, 0.471, 17.493], [5.772, 3.072, 22.328], [7.51, 3.311, 20.528], [3.977, 7.258, 21.071], [0.423, 9.751, 20.225], [7.607, 7.833, 24.055], [7.424, 9.415, 20.721], [9.878, 1.659, 16.637], [2.304, 10.138, 22.205], [0.634, 4.84, 20.596], [8.697, 0.494, 15.593], [9.125, 8.508, 15.022], [2.168, 6.562, 23.65], [3.874, 2.365, 23.558], [3.835, 6.237, 18.552], [10.466, 8.551, 17.46], [5.626, 10.47, 18.026], [6.169, 2.527, 14.67], [3.62, 2.863, 13.445], [4.856, 5.734, 16.154], [0.554, 2.444, 24.017], [6.251, 9.346, 19.296], [0.247, 3.871, 18.978], [10.06, 10.46, 13.443], [3.266, 5.082, 17.205], [1.952, 2.513, 21.954], [4.797, 9.629, 20.317], [8.74, 8.178, 16.853], [7.581, 9.217, 22.683], [7.62, 3.777, 22.173], [3.948, 5.26, 12.836], [1.86, 7.837, 19.131], [5.257, 0.436, 13.051], [0.279, 3.23, 17.139], [1.184, 9.406, 18.672], [6.44, 5.481, 21.832], [8.642, 6.542, 17.249]]}, "structure_after_r2SCAN": {"cell_angstrom": [10.5, 10.5, 33.0], "elements": "O Si O Si O O Si Si O Si O Si O O O O Si O O O O Si Si O O O Si O O O O O Si O O O O Si O O O O Si O O Si Si Si O O O Si O O Si O O O O O O Si Si O O O O O Si Si Si Si O Hf O O Hf O O O Hf Hf O O O Hf O Hf O Hf O O Hf O O O O Hf O O O O O Hf Hf O O Hf Hf O O Hf Hf O Hf O O Hf O O O O O O O O Hf O Hf O Hf O O O O O O Hf O O O Hf Hf Hf W O W O O O O W O O O O O O O O O O W O O O O W O O O O O O O O W W O W O O W W W O O O O W O O", "tags": "001110000111110001010111100110010101011101101011111100110110000000000011112222222112121111212222121111112121222222222121111222211122121211112111111111111111111111111111111111111111111111111111", "positions_angstrom": [[10.264, 2.8, 5.468], [2.263, 7.018, 7.012], [1.185, 3.274, 10.856], [6.7, 0.152, 12.26], [4.678, 7.631, 13.611], [3.798, 2.827, 8.257], [10.419, 5.594, 7.508], [8.931, 3.667, 5.977], [3.517, 6.931, 6.009], [4.736, 6.622, 12.334], [5.101, 1.312, 10.089], [3.885, 2.315, 9.782], [7.816, 4.155, 11.621], [3.992, 9.26, 9.815], [2.628, 7.058, 8.593], [5.298, 7.05, 7.833], [6.586, 6.3, 8.425], [7.657, 9.803, 13.206], [7.691, 7.498, 8.49], [8.671, 6.481, 10.669], [1.378, 5.684, 6.829], [8.83, 9.942, 14.321], [0.088, 1.496, 13.487], [9.022, 2.513, 9.934], [0.324, 0.469, 10.722], [4.754, 1.205, 6.316], [3.985, 2.627, 6.653], [6.31, 9.746, 10.964], [6.982, 4.845, 16.231], [5.816, 10.239, 8.286], [1.142, 0.468, 6.098], [1.758, 5.886, 15.793], [9.658, 3.0, 8.538], [1.539, 1.469, 12.736], [2.437, 2.69, 6.104], [3.982, 3.588, 10.775], [10.167, 6.987, 8.284], [7.354, 5.618, 11.127], [1.656, 4.078, 11.991], [0.12, 2.118, 14.954], [7.506, 3.908, 5.19], [1.64, 8.512, 10.574], [5.282, 10.22, 9.807], [3.308, 9.922, 7.408], [9.611, 2.403, 12.545], [5.055, 7.336, 6.246], [0.53, 9.548, 9.967], [9.046, 7.441, 9.393], [6.393, 5.55, 9.823], [7.311, 1.562, 11.765], [9.568, 8.852, 9.957], [3.312, 3.98, 12.191], [1.452, 8.335, 6.504], [1.031, 9.946, 8.505], [3.047, 7.948, 9.951], [2.654, 1.344, 10.196], [5.306, 8.948, 6.022], [3.909, 7.066, 11.01], [6.335, 6.325, 12.178], [5.923, 6.235, 5.38], [10.247, 4.506, 8.69], [1.723, 9.815, 7.083], [6.281, 4.722, 5.952], [6.855, 5.044, 7.441], [4.933, 3.802, 6.024], [8.547, 2.899, 7.359], [9.44, 5.187, 6.286], [0.447, 2.175, 7.953], [0.943, 2.064, 6.383], [4.836, 10.209, 6.981], [1.388, 1.613, 11.136], [8.452, 2.668, 11.461], [3.954, 1.306, 15.79], [3.729, 1.814, 18.171], [-0.031, 6.564, 27.645], [-0.036, 9.005, 27.706], [8.719, 2.617, 27.284], [1.715, 6.613, 25.686], [3.464, 6.562, 27.643], [1.716, 1.365, 25.702], [1.715, 7.859, 27.275], [5.108, 1.75, 23.661], [8.516, 5.373, 22.17], [8.715, 9.338, 25.893], [5.313, 3.092, 17.651], [5.218, 2.617, 27.284], [3.512, 10.702, 24.023], [-0.056, 4.129, 22.396], [8.446, 4.314, 18.801], [3.683, 9.534, 22.054], [5.212, 6.617, 25.685], [5.482, 7.966, 18.84], [-0.032, 5.2, 26.168], [1.716, 4.083, 25.887], [6.967, 9.006, 27.708], [-0.034, 3.762, 27.702], [0.16, 2.678, 19.504], [8.716, 7.861, 27.276], [7.42, 9.403, 17.955], [5.404, 0.344, 22.295], [7.054, 10.68, 24.081], [3.368, 5.056, 20.314], [8.653, 10.672, 22.202], [8.688, 6.791, 23.6], [3.466, 10.452, 26.184], [0.948, 7.619, 21.76], [8.719, 6.613, 25.689], [4.863, 6.419, 20.007], [6.967, 10.453, 26.186], [5.218, 4.088, 25.889], [6.967, 1.32, 27.661], [1.717, 2.615, 27.284], [-0.034, 10.452, 26.185], [8.72, 4.083, 25.885], [6.97, 5.2, 26.166], [-0.03, 1.318, 27.661], [3.464, 9.004, 27.704], [3.266, 3.519, 21.564], [3.467, 1.318, 27.66], [1.176, 5.395, 18.358], [0.101, 7.922, 23.935], [1.826, 5.38, 22.28], [8.78, 2.998, 22.057], [5.217, 9.342, 25.897], [6.97, 3.762, 27.699], [5.217, 1.369, 25.702], [5.215, 7.86, 27.275], [8.619, 8.246, 22.159], [8.78, 1.604, 23.604], [3.478, 5.708, 24.064], [3.466, 5.199, 26.167], [1.715, 9.338, 25.893], [6.877, 5.46, 24.047], [8.717, 1.364, 25.703], [-0.057, 5.451, 23.993], [6.964, 6.565, 27.639], [-0.055, 10.633, 24.004], [1.673, 1.421, 23.531], [7.012, 2.73, 23.638], [5.384, 8.357, 22.354], [3.466, 3.76, 27.7], [1.821, 6.512, 20.217], [-0.105, 9.398, 22.3], [5.253, 6.682, 23.562], [6.785, 4.1, 17.745], [3.63, 2.322, 20.036], [4.942, 7.47, 15.478], [6.634, 7.8, 15.937], [2.987, 8.066, 23.495], [2.822, 3.529, 17.238], [6.059, 5.4, 18.757], [4.765, 1.767, 14.316], [3.969, 8.702, 16.127], [2.153, 10.869, 18.266], [7.876, 2.437, 17.217], [-0.33, 0.93, 17.681], [5.152, 3.499, 22.441], [6.807, 3.5, 20.549], [3.427, 7.56, 20.936], [-0.071, 10.057, 20.187], [7.024, 8.034, 23.942], [6.906, 9.647, 20.661], [9.441, 1.96, 16.496], [1.763, 10.367, 22.129], [0.067, 5.167, 20.479], [8.514, 0.602, 15.417], [8.981, 8.531, 15.062], [1.672, 6.808, 23.53], [3.275, 2.643, 23.536], [3.349, 6.529, 18.365], [10.102, 9.023, 17.385], [5.328, 11.075, 18.125], [6.17, 2.627, 14.708], [3.682, 2.858, 13.309], [4.367, 5.87, 16.074], [0.0, 2.687, 23.904], [5.831, 9.681, 19.19], [-0.266, 4.195, 18.875], [10.15, 10.436, 13.527], [2.687, 5.333, 17.117], [1.407, 2.764, 21.864], [4.26, 9.914, 20.155], [8.386, 8.288, 16.892], [7.039, 9.462, 22.581], [7.038, 4.056, 22.141], [3.934, 5.303, 12.812], [1.464, 8.229, 19.069], [5.326, 0.411, 13.155], [-0.268, 3.577, 17.021], [0.733, 9.784, 18.642], [5.875, 5.803, 21.731], [8.618, 6.77, 17.62]]}, "notes_on_the_results": {"note": "This is one small cell. Its step scatters from cell to cell by 0.6 to 1.2 V, depending on the layer, so only the mean of many is a prediction. A state's shares are as the DFT code divides it among the atoms, and another division would give other shares. In 25 of the 108 cells in the mean, cutting 3 bonds or fewer would part the two films. The other 83 have a mean shift of −0.36 ± 0.10 V."}, "run_times": ["melt and quench of 2 cells with the learned potential PET-MAD, 64 runs (192 atoms): 2,823 to 6,207 s each on 4 vCPUs (AMD EPYC, Intel Xeon).", "r²SCAN relaxation, 128 runs (192 atoms): 179 to 1,510 s each on 16 vCPUs (AMD EPYC, Intel Xeon).", "HSE06 single point, 4 runs (192 atoms): 663 to 1,367 s each on 16 vCPUs (AMD EPYC, Intel Xeon)."]}